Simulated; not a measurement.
{"formula": "Ba3Zn2In2", "space_group": "C2/m", "property": "relaxed structure and formation energy", "method": {"name": "r²SCAN", "program": "dft", "known_error": "On alloys and other crystals with few anions or none in our tests, it missed measured formation enthalpies by 0.05 eV per atom and volumes by 1.5% on average. Its competing phases and elements may have used any of our builds. Put on one zero, their energies agreed within 0.13 meV per atom in nine of ten, but about one magnetic run in fifty ended in another state."}, "notes": ["A learned potential took the relaxation's first steps, and DFT finished it. No distortion of lower symmetry was looked for, except any that an order of spins or orbitals brings, so the crystal may be unstable against one.", "The hull is built from a list of measured and predicted phases of these elements, in the same method. Most of those were relaxed by a learned potential and then loosely by DFT, which in a few left the potential's cell as it was.", "The states at the Fermi level are averaged over about 0.1 eV.", "A label such as Ba1 counts that element's sites, in the structure's order.", "The formation energy is relative to bcc Ba, hcp Zn and tetragonal In.", "Our list of phases has no other structure of this formula, so none was compared."], "structure": {"cell": {"a": 13.387, "b": 4.475, "c": 9.044, "beta": 114.3}, "sites": [["Ba", "2a", 0, 0, 0], ["Ba", "4i", 0.1913, 0, 0.6524], ["Zn", "4i", 0.3004, 0, 0.0624], ["In", "4i", 0.4813, 0, 0.6623]], "relaxed_in": "r²SCAN", "before_relaxation": {"source": "a calculated one from the Alexandria database", "space_group": "C2/m", "cell": {"a": 13.407, "b": 4.538, "c": 9.058, "beta": 114.02}, "sites": [["Ba", "2a", 0, 0, 0], ["Ba", "4i", 0.1923, 0, 0.653], ["Zn", "4i", 0.3016, 0, 0.0625], ["In", "4i", 0.4795, 0, 0.6617]]}}, "values": {"formation_energy_eV_per_atom": -0.374, "energy_above_hull_meV_per_atom": 59, "cohesive_energy_eV_per_atom": 2.35, "band_gap_eV": 0.0, "states_at_fermi_level_per_eV_per_atom": 0.54, "unenhanced_sommerfeld_coefficient_mJ_per_K2_per_mol_of_atoms": 1.28, "density_g_per_cm3": 5.19, "volume_Å3_per_atom": 35.27, "magnetic_order": "none", "dimensions_of_bonding": 3, "is_polar": false, "nearest_neighbours_Å": {"Zn–Zn": 2.62, "Zn–In": 2.96, "Ba–Zn": 3.38}, "neighbours": {"Ba1": "6 Zn (4 at 3.70 and 2 at 3.82 Å) and 4 In at 3.71 Å", "Ba2": "3 Zn at 3.38 Å, 5 In (2 at 3.61, 2 at 3.62 and 1 at 3.85 Å) and 2 Ba at 4.32 Å", "Zn": "2 Zn at 2.62 Å (118° apart), 1 In at 2.96 Å and 6 Ba (3 at 3.38, 2 at 3.70 and 1 at 3.82 Å)", "In": "1 Zn at 2.96 Å, 1 In at 3.17 Å (Zn–In–In 108°) and 7 Ba at 3.61 to 3.85 Å"}, "lowest_mixture_of_other_formulas": [{"formula": "BaIn", "space_group": "Cmcm", "share_of_atoms": 0.461, "formation_energy_eV_per_atom": -0.579, "structure_is_from": "the Materials Project"}, {"formula": "BaZn5", "space_group": "Cmcm", "share_of_atoms": 0.343, "formation_energy_eV_per_atom": -0.26, "structure_is_from": "the Materials Project"}, {"formula": "Ba28In11", "space_group": "Imm2", "share_of_atoms": 0.197, "formation_energy_eV_per_atom": -0.395, "structure_is_by_analogy": true}], "energy_above_that_mixture_meV_per_atom": 59}, "notes_on_the_results": {"notes": ["No lower state came from starting with parallel or opposed spins."]}, "run_times": {"relaxation_and_ground_state": ["The learned potential PET-MAD, first guess at the structure, which DFT may not use (7 atoms): 14 s on 4 vCPUs (Intel Xeon).", "r²SCAN single point, 7 runs (7 atoms): from 12 s (36 k-points, spin-polarised) to 24 s (144 k-points, spin-polarised, light settings) on 4 vCPUs (AMD EPYC), summing to 1.9 min.", "r²SCAN single point, 3 runs (14 atoms, spin-polarised, light settings): from 10 s (80 k-points) to 16 s (72 k-points) on 16 vCPUs (AMD EPYC), summing to 37 s.", "r²SCAN relaxation, 2 runs (7 atoms): 18 s (180 k-points, 7 steps) and 19 s (432 k-points, 5 steps) on 16 vCPUs (AMD EPYC).", "r²SCAN single point with band energies (7 atoms, 200 k-points, bands at 239 k-points): 15 s on 16 vCPUs (AMD EPYC).", "Together these used 32 vCPU-minutes."]}}